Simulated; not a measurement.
{"formula": "YPd2Ga3", "space_group": "P6/mmm", "property": "surface energy and work function", "of": {"face": "(0 0 0 1)", "termination": "half a plane of Ga, with YPd2 at 2.12 Å beneath it as cut"}, "method": {"name": "r²SCAN on a slab", "program": "dft", "known_error": "In our r²SCAN tests, work functions were 0.2 eV too low on average and up to 0.7 (37 faces of 16 crystals), and five elements' mean surface energies within 21% of measurement; compounds' are untested."}, "notes": ["The surface stress is rough: in our test on one face of a metal, it went from 0.8 to 1.9 N/m with the mesh and the thickness.", "The cut leaves half of one plane on each side, and a face that ends in a whole plane can have very different values.", "The cut breaks 24.6 Pd–Ga (2.62 Å), 24.6 Y–Ga (3.40 Å) and 16.4 Ga–Ga (2.65 Å) bonds per nm², for the two new faces together.", "The slab is bare and stoichiometric. A learned potential (PET-OMat) chose its cut and starting positions, from which r²SCAN relaxed it, with its middle held. A reconstruction may have been missed, and no other thickness was tried."], "caution": "Some of these results are doubtful; see the notes after them.", "values": {"surface_energy_J_per_m2": 1.67, "work_function_eV": 4.26, "tensile_surface_stress_averaged_over_directions_N_per_m": 1.4, "outer_atoms_move_out_from_slab_middle_A": {"Ga": -0.21}}, "structure": {"cell": {"a": 5.308, "c": 4.245}, "sites": [["Y", "1a", 0, 0, 0], ["Pd", "2c", "1/3", "2/3", 0], ["Ga", "3g", 0.5, 0, 0.5]], "relaxed_in": "r²SCAN", "starting_structure": "a calculated one from the Alexandria database", "slab": {"atoms": 48, "thickness_A": 17.0, "surface_cell": {"a": 5.31, "b": 9.19, "gamma": 90.0}}}, "ground_state": {"method": "r²SCAN", "program": "dft", "energy_above_hull_meV_per_atom": 7, "magnetic_order": "none"}, "notes_on_the_results": {"notes": ["Relaxed in a learned potential, the crystal itself gains a little by distorting, which may have lowered this surface energy by up to 0.08 J/m².", "Another cut of this face gives 1.68 J/m², as the mean of its two sides."]}, "run_times": {"this_property": ["The learned potential PET-OMat, first guess at the structure, which DFT may not use (6 atoms): 7 s on 4 vCPUs (Intel Xeon).", "The learned potential PET-OMat, screening and relaxations of candidate slabs, 3 runs (at most 112 atoms): from 54 s (1 face) to 6.0 min (12 faces) on 16 vCPUs (AMD EPYC), summing to 8.6 min.", "r²SCAN relaxation in a fixed cell, 6 runs (cell with vacuum): from 21 s (24 atoms, 49 k-points, 7 steps) to 5.8 min (60 atoms, 24 k-points, 5 steps) on 16 vCPUs, summing to 13 min.", "r²SCAN single point, 9 runs: from 17 s (24 atoms, 121 k-points, cell with vacuum) to 4.6 min (60 atoms, 48 k-points, cell with vacuum) on 16 vCPUs, summing to 14 min.", "r²SCAN single point, 3 runs (6 atoms): from 22 s (1,936 k-points) to 87 s (2,541 k-points) on 4 vCPUs (Intel Xeon), summing to 3.0 min.", "Together these used 9.6 vCPU-hours.", "These runs were for 6 cuts of its faces together."]}}